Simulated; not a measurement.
{"material": "amorphous SiO₂/largely crystalline HfO₂ with an oxide layer of 75% La and 25% Nb", "family": "dipole layers between amorphous silica and largely crystalline hafnia", "design": {"dopant": "Nb", "codopant": "La", "share": 75}, "added_cations_1e14_per_cm2": {"La": 5.44, "Nb": 1.81}, "method": "Learned potentials made this structure. NEP89 quenched the two films, and PET-MAD relaxed them, and then, with every mass set to 25 u, melted the middle of the stack at 5000 K, held it at 3200 K for 4.5 ps, cooled it to 1400 K in 9 ps and then to 100 K, and relaxed it. r²SCAN at 500 eV (PAW, Γ point, dipole correction) then relaxed it for up to 12 steps, towards 0.12 eV/Å. Atoms tagged 0 stayed where the potentials put them, and those tagged 2 moved as one body. The undoped stacks' and crystalline oxides' values were calculated beforehand in the DFT code, with the same PAW files. A threshold shift is the vacuum step of a blank, which is the same stack with a layer of HfO₂, less this stack's.", "check_against_measurements": "This method missed its check: for six elements, differences between mean shifts were 0.32 V off, where 0.25 was allowed and predicting no change gives 0.44. That supports a large change's direction, and not its size. The other quantities are unchecked. No measured shift was compared for Nb.", "limits": "There is no silicon channel, gate metal or fixed charge, and the layer was put at the interface by hand. The potentials have no explicit long-range electrostatics. PET-MAD's energies favour large dipoles more than r²SCAN's do, so it probably exaggerates differences between layers. The slab's free faces can set its gap. The melt's height is fixed by an assumed volume for each oxide, which the added thickness mostly repeats.", "note": "This is one small glass. Its step scatters from glass to glass by 0.6 to 1.2 V, depending on the layer, so only the mean of many is a prediction. A state's shares are as the DFT code divides it among the atoms, and another division would give other shares.", "zero_of_the_shifts": "The blank only adds HfO₂ to HfO₂, which should shift nothing, yet its vacuum step lies 0.26 ± 0.05 V from that of the stack with no layer, for an unknown cause. So the zero of these shifts is unsure by about that much, and those from the blank were mostly more negative than the measured ones.", "threshold_shift_of_all_cells_V": {"mean": -0.548, "standard_error": 0.065, "cells": 128, "mean_from_the_stack_with_no_layer": -0.283}, "r2SCAN": {"vacuum_step_hafnia_less_silica_eV": -0.781, "slab_gap_eV": 4.123, "highest_filled_state_shares": {"O": 0.94, "Si": 0.0, "Hf": 0.04, "Nb": 0.01, "La": 0.0}, "lowest_empty_state_shares": {"O": 0.35, "Si": 0.0, "Hf": 0.1, "Nb": 0.48, "La": 0.07}, "threshold_shift_V": -0.135, "largest_force_left_eV_per_angstrom": 0.089, "dopants": {"La": {"effective_coordination_number": 5.04, "oxygen_bond_angstrom": 2.423, "share_of_its_oxygens_on_Si": 0.4, "share_of_its_oxygens_on_Hf": 0.48}, "Nb": {"effective_coordination_number": 4.42, "oxygen_bond_angstrom": 1.915, "share_of_its_oxygens_on_Si": 0.1, "share_of_its_oxygens_on_Hf": 0.6}}, "Si_O_Si_bridges": 43, "oxygens_on_one_Si": 10, "O_O_bonds": 0}, "structure_from_the_learned_potentials": {"cell_angstrom": [10.5, 10.5, 30.0], "elements": "O O O O O O O O O O Si O O Si O Si O Si Si Si O O Si O Si Si O O O O O O O O O Si Si Si Si O O O O Si Si Si Si O O O O O O Si O Si Si Si O Si Si O O O Si O O O O O O O O O Hf O O Hf O O O O Hf Hf O Hf Hf O O O O O O O Hf Hf Hf O O O Hf O O O O Hf O O O O O Hf Hf O O O O Hf O O O Hf Hf O O Hf Hf O O O Hf O Hf O O Hf Hf O Hf O Hf O O O Nb O O O La La O O La O La O O O O O La O O La O Nb", "tags": "1111110101100110011011001100011111101000000011001010110101000101010000002122121222221111211211111221122111122212122222112121221122222111112122111111111111111111111111", "positions_angstrom": [[7.016, 4.229, 12.643], [4.604, 3.632, 11.684], [9.712, 9.706, 11.21], [0.782, 1.044, 10.645], [9.982, 3.561, 10.485], [0.001, 0.749, 13.408], [4.453, 9.65, 6.986], [9.625, 8.839, 13.804], [8.537, 1.467, 6.537], [9.228, 5.687, 11.672], [3.26, 4.557, 11.489], [7.376, 3.233, 5.224], [0.946, 4.693, 7.226], [5.66, 3.317, 12.875], [5.957, 0.097, 10.809], [6.876, 3.673, 9.147], [5.668, 2.308, 6.749], [6.418, 0.188, 12.357], [0.877, 2.677, 10.547], [7.638, 4.477, 6.265], [7.576, 4.699, 10.141], [6.968, 2.13, 9.653], [7.037, 1.801, 6.009], [3.736, 7.984, 9.045], [8.868, 4.261, 15.157], [10.365, 10.337, 9.863], [4.227, 7.091, 6.638], [0.634, 2.072, 6.817], [2.06, 8.692, 7.119], [10.034, 3.505, 14.361], [0.737, 7.225, 15.259], [3.597, 5.505, 10.168], [7.968, 0.193, 12.743], [9.057, 8.097, 16.377], [8.547, 5.588, 14.225], [10.15, 5.696, 7.25], [7.912, 5.606, 12.705], [1.544, 3.213, 7.555], [5.978, 0.838, 9.396], [6.539, 0.26, 5.632], [0.088, 8.867, 8.951], [5.784, 6.479, 8.614], [7.687, 3.846, 7.763], [4.573, 2.698, 7.875], [5.646, 7.711, 12.677], [4.577, 6.781, 9.762], [0.469, 8.68, 7.369], [9.09, 5.178, 6.124], [5.084, 7.401, 11.172], [5.279, 3.87, 8.79], [5.754, 9.334, 12.96], [10.352, 9.984, 6.594], [1.938, 3.481, 11.519], [9.514, 10.157, 12.802], [9.738, 0.863, 8.724], [10.241, 8.507, 15.297], [5.798, 6.813, 7.007], [9.187, 4.953, 10.171], [4.536, 1.378, 8.831], [9.944, 0.983, 7.124], [3.575, 8.362, 7.456], [7.125, 6.993, 12.585], [6.461, 5.6, 6.178], [7.544, 3.412, 15.593], [6.073, 9.755, 6.849], [5.874, 1.64, 12.978], [9.519, 5.755, 8.743], [6.605, 8.215, 6.697], [3.15, 3.108, 7.214], [6.627, 10.364, 8.264], [1.504, 2.949, 9.143], [10.481, 7.232, 6.852], [4.59, 1.307, 22.959], [9.976, 7.844, 20.653], [1.088, 8.028, 24.348], [1.086, 9.282, 22.765], [6.402, 5.188, 21.081], [6.337, 5.444, 23.248], [4.401, 3.664, 16.75], [1.09, 6.556, 22.96], [6.336, 4.069, 24.718], [8.084, 9.284, 22.765], [9.838, 5.445, 23.248], [4.59, 2.776, 24.35], [8.058, 7.352, 19.063], [8.169, 3.081, 17.552], [8.217, 8.911, 20.487], [8.365, 2.12, 19.516], [8.088, 6.559, 22.958], [1.884, 3.978, 15.511], [4.564, 7.695, 19.025], [1.091, 4.031, 22.768], [1.451, 7.728, 18.738], [2.865, 7.926, 20.873], [1.13, 8.975, 20.591], [1.184, 3.953, 20.686], [2.722, 1.342, 19.583], [2.84, 1.629, 24.776], [2.838, 4.07, 24.726], [9.726, 1.842, 17.238], [2.97, 6.466, 19.359], [9.833, 1.63, 24.775], [2.84, 6.88, 24.776], [6.68, 9.644, 18.869], [9.809, 10.416, 20.979], [6.066, 1.132, 19.417], [9.031, 9.648, 18.569], [6.337, 9.32, 24.723], [8.088, 1.312, 22.95], [4.588, 6.559, 22.957], [2.826, 5.278, 21.094], [9.836, 0.194, 23.249], [4.609, 3.795, 20.683], [6.337, 6.878, 24.775], [9.838, 6.88, 24.774], [4.594, 9.283, 22.763], [4.585, 4.032, 22.767], [2.838, 0.194, 23.248], [6.396, 7.142, 17.184], [1.342, 10.333, 18.914], [1.087, 1.307, 22.965], [6.246, 6.477, 19.348], [4.59, 8.028, 24.348], [9.806, 4.751, 20.932], [2.838, 9.321, 24.717], [8.088, 2.778, 24.344], [4.64, 9.068, 20.614], [6.256, 10.465, 21.131], [8.088, 4.036, 22.762], [6.342, 1.627, 24.773], [8.087, 8.029, 24.349], [9.836, 4.072, 24.72], [6.34, 0.192, 23.247], [4.246, 10.434, 19.061], [3.201, 0.49, 15.883], [9.983, 0.839, 19.026], [7.945, 3.804, 20.691], [6.348, 7.856, 20.858], [1.088, 2.78, 24.352], [9.374, 4.718, 16.657], [2.839, 5.442, 23.253], [9.833, 9.321, 24.72], [0.688, 2.196, 19.967], [4.619, 5.135, 19.174], [7.407, 8.808, 17.293], [7.648, 4.635, 18.839], [0.602, 9.742, 15.934], [5.052, 3.656, 14.305], [5.211, 1.609, 15.69], [0.956, 5.421, 13.835], [6.642, 9.88, 16.095], [2.164, 2.364, 17.783], [0.849, 1.59, 15.331], [2.857, 5.494, 12.718], [9.998, 6.498, 18.273], [3.156, 6.058, 17.119], [4.478, 2.376, 19.206], [6.286, 2.629, 20.886], [2.773, 10.469, 21.153], [4.886, 7.097, 13.94], [5.148, 5.709, 15.671], [2.868, 2.766, 21.03], [6.614, 1.824, 17.573], [2.62, 9.179, 17.025], [1.529, 4.888, 18.846], [2.665, 4.084, 17.171]]}, "structure_after_r2SCAN": {"cell_angstrom": [10.5, 10.5, 30.0], "elements": "O O O O O O O O O O Si O O Si O Si O Si Si Si O O Si O Si Si O O O O O O O O O Si Si Si Si O O O O Si Si Si Si O O O O O O Si O Si Si Si O Si Si O O O Si O O O O O O O O O Hf O O Hf O O O O Hf Hf O Hf Hf O O O O O O O Hf Hf Hf O O O Hf O O O O Hf O O O O O Hf Hf O O O O Hf O O O Hf Hf O O Hf Hf O O O Hf O Hf O O Hf Hf O Hf O Hf O O O Nb O O O La La O O La O La O O O O O La O O La O Nb", "tags": "1111110101100110011011001100011111101000000011001010110101000101010000002122121222221111211211111221122111122212122222112121221122222111112122111111111111111111111111", "positions_angstrom": [[6.935, 4.274, 12.602], [4.567, 3.622, 11.588], [9.652, 9.689, 11.159], [0.789, 1.02, 10.62], [9.956, 3.537, 10.451], [-0.035, 0.695, 13.32], [4.453, 9.65, 6.986], [9.532, 8.78, 13.712], [8.537, 1.467, 6.537], [9.216, 5.674, 11.657], [3.226, 4.556, 11.444], [7.376, 3.233, 5.224], [0.946, 4.693, 7.226], [5.607, 3.309, 12.794], [5.946, 0.05, 10.772], [6.876, 3.673, 9.147], [5.668, 2.308, 6.749], [6.384, 0.167, 12.32], [0.856, 2.655, 10.536], [7.638, 4.477, 6.265], [7.57, 4.706, 10.129], [6.967, 2.13, 9.653], [7.037, 1.801, 6.009], [3.736, 7.984, 9.045], [8.775, 4.232, 15.049], [10.352, 10.328, 9.855], [4.227, 7.091, 6.638], [0.634, 2.072, 6.817], [2.06, 8.692, 7.119], [9.913, 3.48, 14.217], [0.66, 7.192, 15.156], [3.551, 5.5, 10.11], [7.925, 0.178, 12.711], [8.917, 8.011, 16.25], [8.487, 5.611, 14.18], [10.15, 5.696, 7.25], [7.867, 5.631, 12.662], [1.544, 3.213, 7.555], [5.978, 0.838, 9.396], [6.539, 0.26, 5.632], [0.088, 8.867, 8.951], [5.784, 6.479, 8.614], [7.687, 3.846, 7.763], [4.573, 2.698, 7.875], [5.632, 7.709, 12.642], [4.558, 6.765, 9.748], [0.469, 8.68, 7.369], [9.09, 5.178, 6.124], [5.052, 7.375, 11.154], [5.279, 3.87, 8.79], [5.694, 9.332, 12.927], [10.352, 9.984, 6.594], [1.9, 3.482, 11.505], [9.456, 10.116, 12.75], [9.738, 0.863, 8.724], [10.123, 8.44, 15.21], [5.798, 6.813, 7.007], [9.179, 4.943, 10.164], [4.536, 1.378, 8.831], [9.944, 0.983, 7.124], [3.575, 8.362, 7.456], [7.129, 7.036, 12.498], [6.461, 5.6, 6.178], [7.408, 3.435, 15.448], [6.073, 9.755, 6.849], [5.851, 1.641, 12.878], [9.519, 5.755, 8.743], [6.605, 8.215, 6.697], [3.15, 3.108, 7.214], [6.627, 10.364, 8.264], [1.504, 2.949, 9.143], [10.481, 7.232, 6.852], [4.388, 1.263, 22.77], [9.782, 7.803, 20.496], [0.885, 7.984, 24.159], [0.883, 9.238, 22.576], [6.203, 5.144, 20.9], [6.134, 5.4, 23.059], [4.244, 3.579, 16.622], [0.888, 6.513, 22.771], [6.134, 4.025, 24.529], [7.881, 9.24, 22.576], [9.635, 5.401, 23.059], [4.387, 2.732, 24.161], [7.859, 7.315, 18.925], [8.013, 3.026, 17.4], [8.014, 8.873, 20.328], [8.206, 2.093, 19.349], [7.884, 6.516, 22.769], [1.785, 3.919, 15.335], [4.358, 7.657, 18.848], [0.888, 3.987, 22.579], [1.256, 7.667, 18.577], [2.668, 7.873, 20.703], [0.938, 8.926, 20.417], [0.988, 3.895, 20.505], [2.519, 1.296, 19.394], [2.637, 1.585, 24.587], [2.634, 4.026, 24.537], [9.541, 1.76, 17.066], [2.781, 6.418, 19.2], [9.63, 1.586, 24.586], [2.637, 6.836, 24.587], [6.486, 9.595, 18.696], [9.598, 10.372, 20.802], [5.862, 1.089, 19.228], [8.828, 9.596, 18.402], [6.134, 9.276, 24.534], [7.885, 1.268, 22.76], [4.385, 6.515, 22.768], [2.631, 5.225, 20.917], [9.632, 0.15, 23.06], [4.414, 3.74, 20.501], [6.134, 6.834, 24.586], [9.635, 6.836, 24.585], [4.391, 9.239, 22.574], [4.382, 3.988, 22.578], [2.634, 0.15, 23.059], [6.223, 7.101, 17.045], [1.14, 10.279, 18.751], [0.884, 1.263, 22.776], [6.05, 6.449, 19.187], [4.386, 7.984, 24.159], [9.613, 4.729, 20.723], [2.635, 9.277, 24.528], [7.885, 2.734, 24.155], [4.437, 9.029, 20.432], [6.051, 10.428, 20.944], [7.885, 3.992, 22.573], [6.14, 1.583, 24.584], [7.884, 7.985, 24.16], [9.633, 4.028, 24.53], [6.137, 0.148, 23.058], [4.049, 10.381, 18.868], [3.076, 0.399, 15.714], [9.796, 0.779, 18.852], [7.748, 3.771, 20.504], [6.134, 7.819, 20.696], [0.885, 2.736, 24.163], [9.295, 4.626, 16.557], [2.636, 5.398, 23.064], [9.63, 9.277, 24.531], [0.49, 2.145, 19.793], [4.428, 5.088, 18.999], [7.26, 8.759, 17.138], [7.468, 4.605, 18.654], [0.448, 9.689, 15.853], [4.918, 3.593, 14.191], [5.066, 1.521, 15.533], [0.868, 5.399, 13.712], [6.52, 9.842, 15.933], [1.961, 2.321, 17.597], [0.742, 1.542, 15.272], [2.831, 5.504, 12.661], [9.799, 6.411, 18.197], [3.01, 6.012, 16.937], [4.277, 2.322, 19.032], [6.099, 2.587, 20.684], [2.58, 10.42, 20.964], [4.893, 7.062, 13.89], [5.069, 5.601, 15.571], [2.667, 2.718, 20.841], [6.445, 1.788, 17.404], [2.494, 9.06, 16.852], [1.356, 4.836, 18.673], [2.52, 4.048, 17.014]]}, "run_times": ["melt and quench of 2 cells with the learned potential PET-MAD, 64 runs (166 atoms): 2,450 to 6,468 s each on 4 vCPUs (AMD EPYC, Intel Xeon).", "r²SCAN relaxation, 128 runs (166 atoms): 124 to 1,191 s each on 16 vCPUs (AMD EPYC, Intel Xeon).", "HSE06 single point, 4 runs (166 atoms): 526 to 824 s each on 16 vCPUs (AMD EPYC, Intel Xeon)."]}